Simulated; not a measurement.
{"material": "amorphous SiO₂/largely crystalline HfO₂ with an oxide layer of 50% Be and 50% C, at 3.6×10¹⁴ cations/cm²", "family": "thinner and thicker dipole layers between amorphous silica and largely crystalline hafnia", "design": {"dopant": "Be", "codopant": "C", "share": 50, "cations": 4}, "added_cations_1e14_per_cm2": {"Be": 1.81, "C": 1.81}, "method": "Learned potentials made this structure. NEP89 quenched the two films, and PET-MAD relaxed them, and then, with every mass set to 25 u, melted the middle of the stack at 5000 K, held it at 3200 K for 4.5 ps, cooled it to 1400 K in 9 ps and then to 100 K, and relaxed it. r²SCAN at 500 eV (PAW, Γ point, dipole correction) then relaxed it for up to 12 steps, towards 0.12 eV/Å. Atoms tagged 0 stayed where the potentials put them, and those tagged 2 moved as one body. The undoped stacks' and crystalline oxides' values were calculated beforehand in the DFT code, with the same PAW files. A threshold shift is the vacuum step of a blank, which is the same stack with a layer of HfO₂, less this stack's. In trials with C alone, at eight cations a cell, no chain of bonds joined the silica to the hafnia in 12 of 16 cells. The shift of such a cell is that of two separate faces with the oxide between them, and not of a bonded gate stack. About half of the carbon was free CO₂. The blank's layer has as many cations as this one. What HSE06 adds to the blank is taken from a blank with eight. No cell was tested for whether bonds still join the silica to the hafnia.", "check_against_measurements": "At this dose the method failed its check. With La, Al and Y, mean shifts from the blank were 0.165 V off, where predicting no shift gives 0.166, though the three came out in the measured order. From the stack with no layer, which wasn't the check's zero, they were 0.05 V off. The measured values were interpolated or scaled from other doses, and the other elements and quantities are unchecked at this one. No measured shift was compared for Be. No measured shift was compared for C.", "limits": "There is no silicon channel, gate metal or fixed charge, and the layer was put at the interface by hand. The potentials have no explicit long-range electrostatics. PET-MAD's energies favour large dipoles more than r²SCAN's do, so it probably exaggerates differences between layers. The slab's free faces can set its gap. The melt's height is fixed by an assumed volume for each oxide, which the added thickness mostly repeats.", "note": "This is one small glass. Its step scatters from glass to glass by 0.6 to 1.2 V, depending on the layer, so only the mean of many is a prediction. A state's shares are as the DFT code divides it among the atoms, and another division would give other shares.", "zero_of_the_shifts": "The blank only adds HfO₂ to HfO₂, which should shift nothing, yet its vacuum step lies 0.21 ± 0.05 V from that of the stack with no layer, for an unknown cause. So the zero of these shifts is unsure by about that much, and those from the blank were mostly more negative than the measured ones. This layer's mean shift is negative from the blank and positive from the stack with no layer, so the calculation doesn't show which way it moves a threshold.", "threshold_shift_of_all_cells_V": {"mean": -0.078, "standard_error": 0.097, "cells": 120, "mean_from_the_stack_with_no_layer": 0.145}, "r2SCAN": {"vacuum_step_hafnia_less_silica_eV": -1.957, "slab_gap_eV": 3.928, "highest_filled_state_shares": {"Si": 0.02, "O": 0.94, "Hf": 0.03, "Be": 0.02, "C": 0.0}, "lowest_empty_state_shares": {"Si": 0.0, "O": 0.43, "Hf": 0.57, "Be": 0.0, "C": 0.0}, "threshold_shift_V": 0.89, "largest_force_left_eV_per_angstrom": 0.763, "dopants": {"Be": {"effective_coordination_number": 2.58, "oxygen_bond_angstrom": 1.529, "share_of_its_oxygens_on_Si": 0.4, "share_of_its_oxygens_on_Hf": 0.6}, "C": {"effective_coordination_number": 2.5, "oxygen_bond_angstrom": 1.223, "share_of_its_oxygens_on_Si": 0.0, "share_of_its_oxygens_on_Hf": 0.6}}, "Si_O_Si_bridges": 43, "oxygens_on_one_Si": 10, "O_O_bonds": 0}, "structure_from_the_learned_potentials": {"cell_angstrom": [10.5, 10.5, 28.0], "elements": "Si Si Si O O Si O Si O O O O O Si O Si O Si O O O Si O O Si O O O O O Si Si Si O Si Si O Si O O O O Si O Si O O O O O Si Si O O O Si Si O O O Si O O Si O O O O O O O O Hf O O O Hf O O O O O O O O O O O Hf Hf O O O O Hf O Hf Hf Hf Hf Hf O O O O Hf O Hf O Hf Hf O O O O Hf O O Hf O Hf Hf Hf O O Hf Hf O Hf Hf O O O O Hf O O O O O O O O O Be O O C C O O O Be O", "tags": "1000001001111010101000100000111111001100000110100011111111101111011010001222122122122221111112211121212112121222112111222112211122122121112212211111111111", "positions_angstrom": [[4.11, 5.65, 11.823], [4.351, 6.326, 8.898], [2.448, 8.462, 8.049], [2.838, 4.144, 6.209], [7.627, 9.33, 5.351], [5.653, 1.527, 7.798], [5.128, 0.784, 9.111], [7.677, 0.293, 6.045], [6.146, 0.677, 6.479], [0.295, 3.926, 12.518], [7.923, 6.998, 10.005], [3.815, 6.347, 10.406], [3.79, 6.571, 13.09], [7.079, 5.138, 6.151], [6.521, 0.483, 12.294], [1.261, 4.443, 6.458], [1.424, 2.858, 10.106], [0.442, 7.311, 6.399], [4.672, 9.556, 11.011], [1.574, 8.473, 6.665], [0.241, 3.421, 5.657], [9.214, 2.897, 5.974], [8.211, 4.646, 12.355], [8.537, 1.519, 5.315], [8.112, 7.9, 5.981], [5.745, 7.101, 8.739], [7.882, 7.853, 7.602], [10.353, 6.924, 7.85], [9.585, 3.861, 10.223], [8.642, 9.634, 11.383], [0.431, 7.089, 9.445], [8.62, 8.004, 11.115], [7.149, 5.872, 12.549], [0.934, 5.683, 10.093], [7.291, 6.694, 8.591], [4.309, 4.074, 6.887], [3.086, 8.58, 14.799], [5.263, 10.004, 12.52], [3.362, 9.729, 8.397], [4.557, 2.524, 7.2], [8.149, 4.062, 5.59], [8.451, 0.153, 7.463], [8.473, 1.536, 8.332], [8.543, 4.049, 15.539], [3.991, 10.373, 9.777], [7.405, 5.312, 7.743], [1.502, 8.284, 9.332], [3.285, 7.091, 7.963], [7.002, 2.208, 8.401], [9.685, 7.836, 5.547], [2.626, 8.088, 16.309], [9.357, 3.64, 11.832], [10.126, 7.7, 10.712], [3.049, 4.431, 11.982], [8.686, 2.032, 12.096], [9.258, 0.637, 11.216], [1.667, 1.577, 11.098], [9.027, 1.119, 9.733], [0.349, 0.668, 11.412], [4.376, 4.826, 8.322], [1.916, 3.686, 12.919], [5.77, 5.436, 11.763], [2.131, 2.124, 12.53], [0.602, 4.16, 9.614], [0.984, 4.418, 8.078], [2.77, 0.693, 10.396], [9.915, 10.189, 16.855], [9.368, 2.627, 7.572], [6.487, 2.752, 13.789], [7.318, 6.586, 5.417], [1.026, 5.926, 5.821], [5.529, 4.662, 5.962], [8.968, 9.982, 18.518], [3.82, 6.449, 20.863], [6.307, 1.202, 22.622], [3.82, 9.948, 20.865], [7.063, 3.13, 18.617], [6.35, 6.449, 20.665], [1.102, 6.445, 20.686], [10.004, 2.356, 15.338], [6.306, 4.7, 22.619], [3.508, 1.195, 22.683], [4.636, 0.942, 19.072], [8.747, 8.197, 22.685], [1.062, 4.695, 22.642], [6.307, 8.205, 22.615], [9.076, 2.942, 20.871], [5.586, 8.683, 13.45], [5.835, 10.127, 18.134], [4.834, 7.195, 14.543], [5.27, 4.426, 19.102], [2.801, 5.274, 18.309], [4.646, 8.732, 18.976], [6.349, 9.956, 20.661], [2.359, 6.446, 22.266], [9.031, 2.686, 17.256], [4.728, 5.412, 17.415], [1.079, 6.64, 18.504], [10.194, 1.194, 21.166], [6.535, 4.128, 15.073], [7.6, 9.947, 22.25], [4.005, 7.244, 16.582], [1.104, 9.947, 20.685], [1.272, 3.367, 16.97], [2.101, 1.45, 15.653], [2.358, 2.944, 22.265], [9.224, 8.586, 14.536], [10.191, 4.694, 21.168], [7.422, 0.947, 18.457], [7.6, 6.446, 22.252], [2.359, 9.946, 22.266], [9.076, 9.945, 20.869], [0.556, 9.96, 14.181], [2.062, 8.188, 19.085], [6.351, 2.945, 20.663], [0.455, 1.361, 17.088], [4.766, 5.124, 15.427], [6.096, 3.482, 16.93], [7.599, 2.943, 22.252], [3.507, 8.196, 22.682], [4.938, 4.698, 21.146], [1.904, 3.522, 18.788], [7.673, 6.705, 18.908], [1.104, 2.94, 20.683], [3.822, 2.947, 20.867], [3.508, 0.102, 15.178], [2.84, 9.996, 18.969], [0.323, 4.741, 19.091], [4.937, 8.2, 21.144], [4.939, 1.198, 21.146], [2.556, 9.601, 16.962], [1.063, 8.197, 22.643], [8.746, 4.693, 22.683], [9.743, 7.844, 18.95], [10.192, 8.196, 21.168], [8.088, 4.775, 18.923], [10.112, 1.063, 19.077], [6.671, 5.993, 14.107], [1.063, 1.198, 22.643], [8.749, 1.193, 22.684], [7.371, 8.729, 18.337], [9.077, 6.446, 20.873], [3.506, 4.698, 22.681], [5.103, 10.445, 16.318], [7.049, 1.766, 12.81], [6.447, 6.389, 17.452], [2.048, 1.377, 18.49], [10.14, 9.271, 14.377], [9.18, 3.046, 16.018], [1.319, 7.214, 16.586], [4.127, 0.322, 13.354], [7.918, 7.292, 12.374], [1.866, 3.015, 15.56], [2.127, 3.964, 14.454]]}, "structure_after_r2SCAN": {"cell_angstrom": [10.5, 10.5, 28.0], "elements": "Si Si Si O O Si O Si O O O O O Si O Si O Si O O O Si O O Si O O O O O Si Si Si O Si Si O Si O O O O Si O Si O O O O O Si Si O O O Si Si O O O Si O O Si O O O O O O O O Hf O O O Hf O O O O O O O O O O O Hf Hf O O O O Hf O Hf Hf Hf Hf Hf O O O O Hf O Hf O Hf Hf O O O O Hf O O Hf O Hf Hf Hf O O Hf Hf O Hf Hf O O O O Hf O O O O O O O O O Be O O C C O O O Be O", "tags": "1000001001111010101000100000111111001100000110100011111111101111011010001222122122122221111112211121212112121222112111222112211122122121112212211111111111", "positions_angstrom": [[4.108, 5.687, 11.847], [4.351, 6.326, 8.898], [2.448, 8.462, 8.049], [2.838, 4.144, 6.209], [7.627, 9.33, 5.351], [5.653, 1.527, 7.798], [5.124, 0.782, 9.111], [7.677, 0.293, 6.045], [6.146, 0.677, 6.479], [0.294, 3.916, 12.532], [7.885, 7.016, 10.027], [3.822, 6.357, 10.414], [3.793, 6.603, 13.128], [7.079, 5.138, 6.151], [6.517, 0.505, 12.346], [1.261, 4.443, 6.458], [1.416, 2.869, 10.127], [0.442, 7.311, 6.399], [4.654, 9.598, 11.052], [1.574, 8.473, 6.665], [0.241, 3.421, 5.657], [9.214, 2.897, 5.974], [8.205, 4.641, 12.371], [8.537, 1.519, 5.315], [8.112, 7.9, 5.981], [5.745, 7.101, 8.739], [7.882, 7.853, 7.602], [10.353, 6.924, 7.85], [9.582, 3.872, 10.234], [8.62, 9.642, 11.372], [0.435, 7.09, 9.438], [8.623, 8.013, 11.121], [7.168, 5.886, 12.571], [0.932, 5.688, 10.099], [7.291, 6.694, 8.591], [4.309, 4.074, 6.887], [3.16, 8.69, 14.92], [5.26, 10.024, 12.561], [3.362, 9.729, 8.397], [4.557, 2.524, 7.2], [8.149, 4.062, 5.59], [8.451, 0.153, 7.463], [8.473, 1.536, 8.332], [8.592, 4.082, 15.553], [3.98, 10.382, 9.785], [7.405, 5.312, 7.743], [1.51, 8.281, 9.334], [3.285, 7.091, 7.963], [7.002, 2.208, 8.401], [9.685, 7.836, 5.547], [2.743, 8.211, 16.444], [9.356, 3.639, 11.841], [10.115, 7.71, 10.685], [3.058, 4.458, 12.015], [8.675, 2.042, 12.116], [9.245, 0.646, 11.228], [1.66, 1.585, 11.116], [9.025, 1.137, 9.743], [0.336, 0.687, 11.444], [4.376, 4.826, 8.322], [1.92, 3.697, 12.934], [5.774, 5.487, 11.796], [2.155, 2.137, 12.54], [0.599, 4.166, 9.617], [0.984, 4.418, 8.078], [2.748, 0.698, 10.392], [10.0, 10.315, 17.03], [9.368, 2.627, 7.572], [6.511, 2.754, 13.894], [7.318, 6.586, 5.417], [1.026, 5.926, 5.821], [5.529, 4.662, 5.962], [9.091, 10.15, 18.72], [3.973, 6.636, 21.027], [6.46, 1.39, 22.786], [3.973, 10.136, 21.029], [7.16, 3.313, 18.759], [6.502, 6.636, 20.829], [1.255, 6.632, 20.85], [10.138, 2.465, 15.456], [6.459, 4.888, 22.784], [3.66, 1.382, 22.847], [4.789, 1.126, 19.23], [8.9, 8.384, 22.85], [1.214, 4.883, 22.806], [6.46, 8.393, 22.779], [9.229, 3.129, 21.035], [5.608, 8.684, 13.456], [5.971, 10.321, 18.263], [4.836, 7.231, 14.583], [5.41, 4.584, 19.254], [2.93, 5.397, 18.467], [4.788, 8.935, 19.12], [6.502, 10.143, 20.825], [2.512, 6.633, 22.43], [9.113, 2.831, 17.344], [4.842, 5.519, 17.532], [1.215, 6.822, 18.686], [10.347, 1.381, 21.33], [6.577, 4.174, 15.135], [7.753, 10.134, 22.414], [4.103, 7.336, 16.681], [1.256, 10.134, 20.849], [1.376, 3.485, 17.074], [2.133, 1.512, 15.731], [2.511, 3.132, 22.429], [8.914, 7.567, 15.743], [10.344, 4.881, 21.332], [7.545, 1.13, 18.619], [7.752, 6.634, 22.416], [2.511, 10.133, 22.43], [9.229, 10.132, 21.033], [-0.02, 8.781, 14.523], [2.232, 8.346, 19.267], [6.504, 3.132, 20.827], [0.554, 1.472, 17.231], [4.835, 5.216, 15.533], [6.191, 3.666, 17.06], [7.752, 3.13, 22.416], [3.66, 8.383, 22.846], [5.091, 4.886, 21.31], [1.981, 3.676, 18.897], [7.774, 6.872, 19.042], [1.257, 3.128, 20.848], [3.975, 3.135, 21.031], [3.606, 0.214, 15.308], [2.986, 10.157, 19.118], [0.442, 4.928, 19.245], [5.09, 8.387, 21.308], [5.092, 1.386, 21.31], [2.704, 9.72, 17.106], [1.216, 8.385, 22.807], [8.898, 4.88, 22.848], [9.924, 8.068, 19.148], [10.345, 8.384, 21.332], [8.204, 4.943, 19.058], [10.248, 1.253, 19.224], [6.691, 6.004, 14.129], [1.216, 1.385, 22.807], [8.902, 1.38, 22.848], [7.499, 8.906, 18.523], [9.23, 6.633, 21.038], [3.659, 4.885, 22.845], [5.215, 10.638, 16.445], [7.046, 1.783, 12.876], [6.506, 6.571, 17.646], [2.182, 1.525, 18.612], [9.707, 8.18, 15.154], [9.267, 3.142, 16.098], [1.434, 7.353, 16.767], [4.158, 0.334, 13.452], [7.989, 7.29, 12.419], [1.832, 3.078, 15.608], [2.121, 3.986, 14.47]]}, "run_times": ["melt and quench of 2 cells with the learned potential PET-MAD, 64 runs (154 atoms): 2,190 to 4,213 s each on 4 vCPUs (AMD EPYC, Intel Xeon).", "r²SCAN relaxation, 121 runs (154 atoms): 111 to 4,008 s each on 16 vCPUs (AMD EPYC, Intel Xeon).", "HSE06 single point, 4 runs (154 atoms): 328 to 388 s each on 16 vCPUs (AMD EPYC)."]}